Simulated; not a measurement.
{"formula": "K3As", "space_group": "P6_3/mmc", "property": "surface energy and band edges", "of": {"face": "(1 0 -1 0)", "termination": "half a plane of K, with K2As at 1.66 Å beneath it as cut"}, "method": {"name": "r²SCAN+rVV10 on a slab, with HSE06 for the band edges that are marked so", "program": "dft", "known_error": "In our tests on ten faces, ionisation energies were on average 0.4 eV off in HSE06 and 0.8 in r²SCAN, and up to 1.1 and 1.7 too low (MgO), and seven faces' affinities 0.3 and 0.4 eV off on average, and up to 0.9 and 1.2; the surface energy is untested."}, "notes": ["The cut leaves half of one plane on each side, and a face that ends in a whole plane can have very different values.", "The cut breaks 10.3 K–As (3.32 to 3.73 Å) bonds per nm², for the two new faces together.", "The slab is bare and stoichiometric. A learned potential (PET-OMat) chose its cut and starting positions, from which r²SCAN+rVV10 relaxed it, with its middle held. A reconstruction may have been missed."], "caution": "The crystal's structure or ground state is in some doubt; see the notes after the results.", "structure": {"cell": {"a": 5.748, "c": 10.164}, "sites": [["K", "2b", 0, 0, 0.25], ["K", "4f", "1/3", "2/3", 0.5816], ["As", "2c", "1/3", "2/3", 0.25]], "relaxed_in": "r²SCAN+rVV10", "starting_structure": "a measured one from the Crystallography Open Database", "slab": {"atoms": 40, "thickness_A": 24.9, "surface_cell": {"a": 5.75, "b": 10.16, "gamma": 90.0}}}, "values": {"surface_energy_J_per_m2": 0.28, "ionisation_energy_eV": 2.18, "electron_affinity_eV": 1.68, "ionisation_energy_hse06_eV": 2.3, "electron_affinity_hse06_eV": 1.57, "gap_at_face_eV": 0.5, "tensile_surface_stress_averaged_over_directions_N_per_m": 0.6, "outer_atoms_move_out_from_slab_middle_A": {"K": 0.0}}, "ground_state": {"method": "r²SCAN+rVV10", "program": "dft", "energy_above_hull_meV_per_atom": 0, "magnetic_order": "none"}, "notes_on_the_results": {"notes": ["The remaining notes are on the crystal's structure and ground state.", "At its size, the gap in r²SCAN+rVV10 is typically 20 to 40% too narrow, by our tests, and can be under half the real one."]}, "run_times": {"this_property": ["The learned potential PET-OMat, first guess at the structure, which DFT may not use (8 atoms): 10 s on 4 vCPUs (AMD EPYC).", "The learned potential PET-OMat, screening and relaxations of candidate slabs, 3 runs (at most 128 atoms): from 32 s (1 face) to 6.2 min (13 faces) on 16 vCPUs, summing to 7.4 min.", "r²SCAN+rVV10 relaxation in a fixed cell, 6 runs (cell with vacuum): from 9 s (16 atoms, 16 k-points, 4 steps) to 81 s (40 atoms, 8 k-points, 7 steps) on 16 vCPUs (AMD EPYC), summing to 3.3 min.", "r²SCAN+rVV10 single point, 6 runs: from 8 s (8 atoms, 100 k-points) to 31 s (24 atoms, 6 k-points, cell with vacuum) on 4 vCPUs (AMD EPYC), summing to 1.7 min.", "r²SCAN+rVV10 single point, 6 runs (cell with vacuum): from 8 s (24 atoms, 25 k-points) to 31 s (40 atoms, 15 k-points) on 16 vCPUs (AMD EPYC), summing to 1.8 min.", "r²SCAN+rVV10 single point with band energies, 3 runs (cell with vacuum): from 20 s (24 atoms, 25 k-points, bands at 12 k-points) to 67 s (40 atoms, 15 k-points, bands at 18 k-points) on 16 vCPUs (AMD EPYC), summing to 2.2 min.", "r²SCAN+rVV10 single point with band energies (8 atoms, 75 k-points, bands at 1 k-point): 8 s on 4 vCPUs (AMD EPYC).", "HSE06 single point with band energies (8 atoms, 75 k-points, bands at 3 k-points): 24 s on 16 vCPUs (AMD EPYC).", "HSE06 single point, 3 runs (cell with vacuum): from 19 s (16 atoms, 9 k-points) to 69 s (24 atoms, 9 k-points) on 16 vCPUs (AMD EPYC), summing to 2.3 min.", "Together these used 4.8 vCPU-hours.", "These runs were for 3 cuts of its faces together."]}}